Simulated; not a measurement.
{"formula": "Cu3Ta7O19", "space_group": "P6_3/m", "property": "surface energy and band edges", "of": {"face": "(1 0 -1 1)", "terminations": ["half a plane of O, with 3 O at 0.37 Å, Ta (out of TaO2) at 0.60 Å, O at 1.00 Å, TaO3 at 1.21 Å, Cu3Ta at 1.38 Å, TaO3 at 1.55 Å, O at 1.77 Å, Ta at 2.04 Å, TaO2 at 2.23 Å, 3 O at 2.40 Å, O at 2.63 Å, 2 O at 2.80 Å and Ta2O3 at 3.08 Å beneath it as cut", "Ta, with 2 O (out of TaO2) at 0.22 Å, O at 0.59 Å, half a plane of O at 0.79 Å and Ta2O3 at 1.03 Å beneath it as cut"]}, "method": {"name": "r²SCAN on a slab", "program": "dft"}, "notes": ["The cut isn't flat, but goes round some atoms.", "The cut breaks 13.0 Ta–O (1.98 to 2.43 Å) and 1.5 Cu–O (1.87 Å) bonds per nm², for the two new faces together.", "The slab's two sides differ, so its energy and stress are their means, and any pair of numbers is in the order of the terminations.", "The slab is bare and stoichiometric. A learned potential (PET-OMat) chose its cut.", "The values leave out spin–orbit coupling.", "The remaining notes are on the crystal's structure and ground state.", "r²SCAN binds monovalent Cu in oxides too weakly against divalent Cu and the metal, by about 0.1 eV for each Cu atom in our test against measurement. So it makes Cu₂O unstable against CuO and Cu, though the real one is stable.", "r²SCAN puts Cu's and Ag's filled d levels too high, so such a compound's gap is typically 0.8 to 1.5 eV too narrow, and can close."], "caution": "Some of these results are doubtful; see the notes after them.", "structure": {"cell": {"a": 6.229, "c": 20.213}, "sites": [["Cu", "6g", 0.5, 0, 0], ["Ta", "2b", 0, 0, 0], ["Ta", "12i", 0.0295, 0.3354, 0.1566], ["O", "4e", 0, 0, 0.1623], ["O", "4f", "1/3", "2/3", 0.1376], ["O", "6h", 0.0749, 0.362, 0.25], ["O", "12i", 0.029, 0.2773, 0.0563], ["O", "12i", 0.0855, 0.4196, 0.6543]], "relaxed_in": "r²SCAN", "starting_structure": "a calculated one from the Materials Project", "slab": {"atoms": 174, "thickness_A": 15.6, "surface_cell": {"a": 6.23, "b": 21.15, "gamma": 81.5}}}, "values": {"mean_surface_energy_J_per_m2": null, "ionisation_energy_eV": null, "electron_affinity_eV": null}, "ground_state": {"method": "r²SCAN", "program": "dft", "energy_above_hull_meV_per_atom": 20, "magnetic_order": "none"}, "notes_on_the_results": {"notes": ["As cut, the slab has an electric field inside, from a polar cut or from charge that passes between its sides, and it wasn't relaxed. Another termination of this face needn't have one. Such a field tilts a slab's levels, and makes its energy depend on its thickness. So its figures are unreliable, and none is given as a value."], "on_the_method": {"known_error": "None applies, since it gives no value."}}, "run_times": {"this_property": ["The learned potential PET-OMat, first guess at the structure, which DFT may not use (58 atoms): 28 s on 4 vCPUs (AMD EPYC).", "The learned potential PET-OMat, screening and relaxations of candidate slabs, 4 runs: from 3.4 min (at most 128 atoms, 1 face) to 6.5 min (at most 128 atoms, 3 faces) on 16 vCPUs (Intel Xeon), summing to 20 min.", "r²SCAN single point, 20 runs: from 40 s (116 atoms, 2 k-points, cell with vacuum) to 18 min (174 atoms, 27 k-points, cell with vacuum) on 16 vCPUs (AMD EPYC), summing to 2.0 h.", "r²SCAN single point, 2 runs (58 atoms, 20 k-points): 58 to 62 s each on 4 vCPUs (AMD EPYC).", "r²SCAN relaxation in a fixed cell, 7 runs (cell with vacuum): from 1.8 min (116 atoms, 3 k-points, 7 steps) to 12 min (232 atoms, 6 k-points, 10 steps) on 16 vCPUs (AMD EPYC), summing to 41 min.", "r²SCAN single point with band energies, 4 runs: from 19 s (58 atoms, 50 k-points, bands at 1 k-point) to 18 min (174 atoms, 27 k-points, bands at 11 k-points, cell with vacuum) on 16 vCPUs (AMD EPYC), summing to 36 min.", "r²SCAN single point with band energies (58 atoms, 16 k-points, bands at 1 k-point): 26 s on 4 vCPUs (AMD EPYC).", "HSE06 single point (58 atoms, 16 k-points): 45 s on 16 vCPUs (AMD EPYC).", "HSE06 single point, 3 runs (116 atoms, cell with vacuum): from 41 min (2 k-points) to 2.6 h (4 k-points) on 32 vCPUs, summing to 4.7 h.", "Together these used 207 vCPU-hours.", "These runs were for 5 cuts of its faces together."]}}